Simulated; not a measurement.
{"material": "amorphous SnO₂ on Si", "family": "amorphous insulators on silicon, germanium and other cubic channels", "design": {"channel": "Si", "host": "Sn", "guest": null, "share": 0.5, "nitrogen": 0}, "what": "one periodic stack of amorphous SnO₂ and Si(001), with two interfaces", "formula": "Sn40O96Si88", "method": "A stack is periodic, with two abrupt interfaces on Si(001), and has no native oxide, interlayer, hydrogen or fixed charge. The insulator has just enough extra anions to take the electrons of the faces' cut bonds. The insulator was melted and quenched between the faces by the learned potential PET-MAD, with every mass set to 25 u, under restraints that keep the channel whole, its back bonds free of anions, the anions apart and the film unpolarised. Then r²SCAN relaxed it for up to about eight steps at one k-point, with the channel's inner planes held, and lined up the two sides by the potentials at their atoms. The insulator's edges are medians over 6 cells of the glass alone, which PET-MAD quenched and r²SCAN relaxed. They are from PBE0 with 1/ε∞ of exact exchange, in one snapshot of PET-MAD's zero-point and 300 K vibrations. The channel's edges are HSE06's at r²SCAN's lattice, with the valence edge raised as spin–orbit coupling raises r²SCAN's. The code is our DFT code, but for the channel's lattice and spin–orbit shift and the glass's ε∞, which are VASP's.", "check_against_measurements": {"summary": "This method failed its check, against internal photoemission from one group on 12 channels and photoemission from seven groups on silicon. Between channels, a change in the insulator's conduction edge over the channel's valence edge was 0.68 eV off (root mean square), where 0.5 was allowed and predicting no change gives 0.70. A change of insulator was 0.69 eV off for electrons, against 0.64, and 0.87 for holes, against 0.92. Without silica, both were about twice as far off as predicting no change. Against internal photoemission, the conduction edges of insulators other than silica lay 0.5 eV too low on silicon, on average, and 0.5 eV too high on germanium. Barriers for holes were 0.7 eV too high on average, and Al₂O₃'s and HfO₂'s on silicon 0.9 to 2.3 eV too high. Nine of the alloy channels weren't compared, SiGe among them. The channel's gap, which the barrier for electrons subtracts, is unchecked, as are the density, the permittivity and the bonds.", "properties": {}}, "caveats": ["The potential feels no long-range field, and it sets where the ions near the interface end up, and so the interface's dipole. Melting eight pairs again in r²SCAN moved their mean barriers by up to 0.7 eV, and the standard errors leave that out.", "A stack has a gap if r²SCAN gives it over 0.3 eV at its one k-point. The others are averaged in, and the mean is unsound if they are the majority.", "By our own rule, a cell is partly crystallised if its cations' strongest Bragg peak is over half a perfect crystal's. Glassy ones have 0.15 to 0.4 of it, and some lie between.", "The hybrid's gaps of these glasses can miss those of real films by about 2 eV either way. Silica's is 9.9 eV against a measured 8.9 (Afanas'ev and Stesmans, 2000)."], "this_stack": {"electron_barrier_ev": null, "hole_barrier_ev": null, "r2scan_gap_at_one_k_point_ev": 0.155}, "mean_of_all_stacks": {"electron_barrier_ev": null, "hole_barrier_ev": null, "percent_with_a_gap": 20.0}, "partly_crystallised": false, "strongest_bragg_peak_of_the_cations": 0.28, "mean_atom_of_the_channel_faces": {"bonds_to_insulator_anions": 2.125, "bonds_to_insulator_cations": 0.0, "bonds_along_the_face": 0.0, "share_with_under_four_bonds": 0.0}, "largest_force_left_ev_angstrom": 0.044, "quench_ps": 14.7, "structure_from_learned_potential": {"lattice_angstrom": [[10.88, 0.0, 0.0], [0.0, 10.88, 0.0], [0.0, 0.0, 31.653]], "sites_fractional": [["Si", 0.0333, 0.018, 0.4318], ["Si", 0.2198, 0.239, 0.4309], ["Si", 0.0342, 0.531, 0.4366], ["Si", 0.2576, 0.7236, 0.4452], ["Si", 0.5302, 0.0111, 0.4308], ["Si", 0.736, 0.2277, 0.4351], ["Si", 0.4913, 0.5681, 0.452], ["Si", 0.7273, 0.7376, 0.4352], ["Si", 0.1188, 0.3806, 0.3875], ["Si", 0.3754, 0.1257, 0.3918], ["Si", 0.1397, 0.8686, 0.3905], ["Si", 0.3802, 0.6213, 0.3882], ["Si", 0.634, 0.3659, 0.3877], ["Si", 0.8792, 0.1231, 0.3892], ["Si", 0.6306, 0.8725, 0.3862], ["Si", 0.8803, 0.6311, 0.3932], ["Si", 0.9968, 0.2525, 0.3445], ["Si", 0.254, 0.9993, 0.3458], ["Si", 0.0021, 0.7544, 0.3466], ["Si", 0.2515, 0.499, 0.3449], ["Si", 0.4993, 0.2499, 0.3458], ["Si", 0.7542, 0.0011, 0.3443], ["Si", 0.4997, 0.7503, 0.3443], ["Si", 0.7556, 0.5022, 0.3472], ["Si", 0.125, 0.125, 0.3007], ["Si", 0.375, 0.375, 0.3007], ["Si", 0.125, 0.625, 0.3007], ["Si", 0.375, 0.875, 0.3007], ["Si", 0.625, 0.125, 0.3007], ["Si", 0.875, 0.375, 0.3007], ["Si", 0.625, 0.625, 0.3007], ["Si", 0.875, 0.875, 0.3007], ["Si", 0.0, 0.0, 0.2578], ["Si", 0.25, 0.25, 0.2578], ["Si", 0.0, 0.5, 0.2578], ["Si", 0.25, 0.75, 0.2578], ["Si", 0.5, 0.0, 0.2578], ["Si", 0.75, 0.25, 0.2578], ["Si", 0.5, 0.5, 0.2578], ["Si", 0.75, 0.75, 0.2578], ["Si", 0.125, 0.375, 0.2148], ["Si", 0.375, 0.125, 0.2148], ["Si", 0.125, 0.875, 0.2148], ["Si", 0.375, 0.625, 0.2148], ["Si", 0.625, 0.375, 0.2148], ["Si", 0.875, 0.125, 0.2148], ["Si", 0.625, 0.875, 0.2148], ["Si", 0.875, 0.625, 0.2148], ["Si", 0.0, 0.25, 0.1719], ["Si", 0.25, 0.0, 0.1719], ["Si", 0.0, 0.75, 0.1719], ["Si", 0.25, 0.5, 0.1719], ["Si", 0.5, 0.25, 0.1719], ["Si", 0.75, 0.0, 0.1719], ["Si", 0.5, 0.75, 0.1719], ["Si", 0.75, 0.5, 0.1719], ["Si", 0.125, 0.125, 0.1289], ["Si", 0.375, 0.375, 0.1289], ["Si", 0.125, 0.625, 0.1289], ["Si", 0.375, 0.875, 0.1289], ["Si", 0.625, 0.125, 0.1289], ["Si", 0.875, 0.375, 0.1289], ["Si", 0.625, 0.625, 0.1289], ["Si", 0.875, 0.875, 0.1289], ["Si", 0.9989, 0.0012, 0.0853], ["Si", 0.2483, 0.2496, 0.0841], ["Si", 0.9957, 0.5028, 0.0865], ["Si", 0.2529, 0.7471, 0.0881], ["Si", 0.4946, 0.0032, 0.0858], ["Si", 0.7497, 0.2507, 0.0863], ["Si", 0.5002, 0.4997, 0.0847], ["Si", 0.7469, 0.7508, 0.0844], ["Si", 0.1178, 0.377, 0.0439], ["Si", 0.3716, 0.1239, 0.0393], ["Si", 0.1281, 0.8699, 0.0467], ["Si", 0.3675, 0.621, 0.0433], ["Si", 0.6293, 0.3768, 0.0423], ["Si", 0.8682, 0.1221, 0.0427], ["Si", 0.6154, 0.8756, 0.0432], ["Si", 0.8704, 0.6227, 0.0415], ["Si", 0.977, 0.2664, 0.0016], ["Si", 0.2663, 0.9653, 0.0], ["Si", 0.0174, 0.7356, 0.0035], ["Si", 0.2184, 0.5204, 0.9996], ["Si", 0.5201, 0.2372, 0.9999], ["Si", 0.7187, 0.0191, 0.9998], ["Si", 0.4766, 0.7595, 0.0006], ["Si", 0.7717, 0.4772, 0.9949], ["O", 0.0801, 0.5972, 0.5864], ["O", 0.7428, 0.3475, 0.875], ["O", 0.5386, 0.715, 0.5494], ["Sn", 0.3681, 0.3737, 0.9133], ["Sn", 0.4114, 0.8126, 0.5187], ["O", 0.3689, 0.8595, 0.982], ["O", 0.2561, 0.459, 0.8678], ["O", 0.2652, 0.0834, 0.6527], ["O", 0.0164, 0.4585, 0.8751], ["O", 0.1667, 0.6884, 0.8256], ["O", 0.1233, 0.1314, 0.4474], ["Sn", 0.3958, 0.3287, 0.507], ["O", 0.6649, 0.6733, 0.7534], ["O", 0.5092, 0.4424, 0.4783], ["Sn", 0.6787, 0.0602, 0.6768], ["Sn", 0.8214, 0.1245, 0.5917], ["Sn", 0.8507, 0.4575, 0.8438], ["O", 0.3005, 0.8366, 0.6529], ["Sn", 0.5715, 0.9254, 0.8657], ["O", 0.2674, 0.2821, 0.702], ["O", 0.9255, 0.612, 0.8158], ["O", 0.4174, 0.1589, 0.4884], ["O", 0.0606, 0.5707, 0.7172], ["O", 0.325, 0.5439, 0.7103], ["Sn", 0.8751, 0.3883, 0.5205], ["O", 0.1184, 0.8252, 0.7434], ["Sn", 0.4085, 0.1761, 0.6801], ["O", 0.4743, 0.0391, 0.8179], ["O", 0.974, 0.06, 0.7836], ["O", 0.9543, 0.0475, 0.5545], ["Sn", 0.6925, 0.7417, 0.6948], ["O", 0.7741, 0.5237, 0.5422], ["O", 0.5144, 0.9366, 0.4773], ["O", 0.5694, 0.1721, 0.716], ["Sn", 0.1752, 0.4444, 0.5823], ["Sn", 0.856, 0.8531, 0.917], ["O", 0.1161, 0.6282, 0.9888], ["Sn", 0.9549, 0.9362, 0.7336], ["O", 0.4743, 0.9596, 0.5583], ["O", 0.7719, 0.169, 0.8039], ["O", 0.6932, 0.0686, 0.8716], ["Sn", 0.6877, 0.6503, 0.5723], ["O", 0.4265, 0.7835, 0.8691], ["O", 0.8356, 0.0814, 0.7145], ["Sn", 0.1778, 0.4315, 0.7267], ["O", 0.437, 0.0046, 0.9011], ["O", 0.7897, 0.2962, 0.57], ["Sn", 0.4654, 0.6283, 0.7442], ["O", 0.5187, 0.6809, 0.6817], ["O", 0.2669, 0.4586, 0.9576], ["O", 0.6372, 0.1144, 0.4506], ["O", 0.5448, 0.4713, 0.7141], ["O", 0.1648, 0.4714, 0.7873], ["O", 0.2239, 0.7039, 0.9054], ["O", 0.7577, 0.9541, 0.9573], ["Sn", 0.059, 0.6617, 0.7712], ["O", 0.0168, 0.1972, 0.8632], ["O", 0.5342, 0.2512, 0.5516], ["O", 0.2518, 0.2235, 0.9046], ["Sn", 0.2497, 0.907, 0.7088], ["Sn", 0.852, 0.9221, 0.5157], ["O", 0.0471, 0.1962, 0.9647], ["Sn", 0.3001, 0.8758, 0.9066], ["O", 0.9724, 0.4778, 0.4789], ["Sn", 0.6167, 0.3311, 0.5997], ["O", 0.6277, 0.9146, 0.7147], ["O", 0.4467, 0.5812, 0.8025], ["O", 0.4715, 0.3267, 0.645], ["Sn", 0.8983, 0.2238, 0.7569], ["O", 0.2065, 0.9981, 0.8701], ["Sn", 0.6213, 0.621, 0.9099], ["O", 0.9767, 0.9552, 0.4737], ["O", 0.2442, 0.2229, 0.8129], ["O", 0.3876, 0.6553, 0.4777], ["O", 0.1658, 0.296, 0.6199], ["O", 0.042, 0.3301, 0.5489], ["O", 0.8762, 0.3705, 0.9868], ["O", 0.7275, 0.5303, 0.9499], ["Sn", 0.1234, 0.3435, 0.8338], ["O", 0.6184, 0.8565, 0.8073], ["O", 0.5009, 0.0479, 0.6448], ["O", 0.7139, 0.5964, 0.8507], ["Sn", 0.5019, 0.9427, 0.7632], ["Sn", 0.6208, 0.3331, 0.7425], ["Sn", 0.341, 0.1294, 0.8545], ["Sn", 0.8855, 0.8246, 0.6239], ["O", 0.8603, 0.827, 0.6889], ["O", 0.7241, 0.0443, 0.5392], ["O", 0.986, 0.1439, 0.6268], ["O", 0.9161, 0.6835, 0.9036], ["O", 0.623, 0.6385, 0.4514], ["O", 0.4683, 0.5311, 0.8941], ["O", 0.7468, 0.6989, 0.6333], ["Sn", 0.4472, 0.5142, 0.6571], ["O", 0.903, 0.7882, 0.768], ["O", 0.832, 0.7952, 0.5632], ["O", 0.2501, 0.08, 0.5651], ["O", 0.9532, 0.0044, 0.9014], ["O", 0.3714, 0.0369, 0.7285], ["O", 0.0393, 0.29, 0.7185], ["Sn", 0.35, 0.9751, 0.6055], ["O", 0.7075, 0.206, 0.6369], ["O", 0.3867, 0.8033, 0.749], ["O", 0.2909, 0.5577, 0.6251], ["O", 0.1433, 0.6263, 0.453], ["Sn", 0.097, 0.1641, 0.5737], ["Sn", 0.1142, 0.1876, 0.6722], ["Sn", 0.5527, 0.0837, 0.5195], ["O", 0.3317, 0.419, 0.555], ["O", 0.2944, 0.815, 0.5721], ["Sn", 0.7694, 0.7374, 0.8091], ["O", 0.7921, 0.3512, 0.7315], ["O", 0.062, 0.8331, 0.6304], ["O", 0.2054, 0.9867, 0.9524], ["Sn", 0.1017, 0.1127, 0.9125], ["O", 0.533, 0.688, 0.9618], ["O", 0.7949, 0.2756, 0.4792], ["Sn", 0.0689, 0.6366, 0.8773], ["Sn", 0.1961, 0.7182, 0.6134], ["O", 0.8452, 0.8737, 0.8476], ["O", 0.2498, 0.3318, 0.4697], ["O", 0.2679, 0.8393, 0.4787], ["Sn", 0.6346, 0.2315, 0.8448], ["O", 0.9675, 0.8279, 0.9686], ["O", 0.5546, 0.3234, 0.7983], ["O", 0.592, 0.511, 0.6108], ["O", 0.0966, 0.0248, 0.7045], ["O", 0.4744, 0.3146, 0.9605], ["Sn", 0.8843, 0.0611, 0.8425], ["O", 0.6722, 0.7987, 0.9], ["O", 0.9507, 0.3492, 0.8027], ["Sn", 0.3449, 0.6189, 0.8511], ["O", 0.471, 0.2525, 0.8747], ["O", 0.7654, 0.8078, 0.4784], ["O", 0.7747, 0.9763, 0.628], ["O", 0.6197, 0.1286, 0.9892]]}, "structure_after_r2scan": {"lattice_angstrom": [[10.88, 0.0, 0.0], [0.0, 10.88, 0.0], [0.0, 0.0, 31.653]], "sites_fractional": [["Si", 0.0335, 0.0178, 0.4302], ["Si", 0.2215, 0.238, 0.4289], ["Si", 0.0349, 0.5309, 0.4343], ["Si", 0.2609, 0.7229, 0.4437], ["Si", 0.5307, 0.0128, 0.4293], ["Si", 0.7366, 0.2294, 0.4334], ["Si", 0.4914, 0.5695, 0.4485], ["Si", 0.7282, 0.7409, 0.4329], ["Si", 0.1194, 0.3806, 0.3868], ["Si", 0.3765, 0.126, 0.3914], ["Si", 0.1398, 0.8694, 0.3891], ["Si", 0.3799, 0.6218, 0.3856], ["Si", 0.6325, 0.3696, 0.3872], ["Si", 0.8795, 0.124, 0.3879], ["Si", 0.6302, 0.8743, 0.385], ["Si", 0.8815, 0.6331, 0.3928], ["Si", 0.9979, 0.2532, 0.3439], ["Si", 0.2552, 0.0006, 0.3453], ["Si", 0.0027, 0.7541, 0.346], ["Si", 0.2503, 0.4982, 0.344], ["Si", 0.4995, 0.25, 0.3456], ["Si", 0.7543, 0.0019, 0.3435], ["Si", 0.5006, 0.7512, 0.3435], ["Si", 0.7566, 0.504, 0.347], ["Si", 0.125, 0.125, 0.3007], ["Si", 0.375, 0.375, 0.3007], ["Si", 0.125, 0.625, 0.3007], ["Si", 0.375, 0.875, 0.3007], ["Si", 0.625, 0.125, 0.3007], ["Si", 0.875, 0.375, 0.3007], ["Si", 0.625, 0.625, 0.3007], ["Si", 0.875, 0.875, 0.3007], ["Si", 0.0, 0.0, 0.2578], ["Si", 0.25, 0.25, 0.2578], ["Si", 0.0, 0.5, 0.2578], ["Si", 0.25, 0.75, 0.2578], ["Si", 0.5, 0.0, 0.2578], ["Si", 0.75, 0.25, 0.2578], ["Si", 0.5, 0.5, 0.2578], ["Si", 0.75, 0.75, 0.2578], ["Si", 0.125, 0.375, 0.2148], ["Si", 0.375, 0.125, 0.2148], ["Si", 0.125, 0.875, 0.2148], ["Si", 0.375, 0.625, 0.2148], ["Si", 0.625, 0.375, 0.2148], ["Si", 0.875, 0.125, 0.2148], ["Si", 0.625, 0.875, 0.2148], ["Si", 0.875, 0.625, 0.2148], ["Si", 0.0, 0.25, 0.1719], ["Si", 0.25, 0.0, 0.1719], ["Si", 0.0, 0.75, 0.1719], ["Si", 0.25, 0.5, 0.1719], ["Si", 0.5, 0.25, 0.1719], ["Si", 0.75, 0.0, 0.1719], ["Si", 0.5, 0.75, 0.1719], ["Si", 0.75, 0.5, 0.1719], ["Si", 0.125, 0.125, 0.1289], ["Si", 0.375, 0.375, 0.1289], ["Si", 0.125, 0.625, 0.1289], ["Si", 0.375, 0.875, 0.1289], ["Si", 0.625, 0.125, 0.1289], ["Si", 0.875, 0.375, 0.1289], ["Si", 0.625, 0.625, 0.1289], ["Si", 0.875, 0.875, 0.1289], ["Si", 0.9977, 0.0016, 0.0848], ["Si", 0.2484, 0.25, 0.084], ["Si", 0.997, 0.5015, 0.0863], ["Si", 0.2521, 0.7478, 0.0877], ["Si", 0.4966, 0.0011, 0.085], ["Si", 0.7497, 0.2506, 0.0858], ["Si", 0.4997, 0.4998, 0.0841], ["Si", 0.7466, 0.7512, 0.0841], ["Si", 0.1172, 0.3751, 0.0428], ["Si", 0.3738, 0.1258, 0.0391], ["Si", 0.1259, 0.8687, 0.0455], ["Si", 0.3653, 0.6214, 0.042], ["Si", 0.6282, 0.3763, 0.0411], ["Si", 0.8674, 0.1223, 0.0412], ["Si", 0.6177, 0.8757, 0.0406], ["Si", 0.8709, 0.6223, 0.0415], ["Si", 0.9744, 0.2676, 0.0005], ["Si", 0.2655, 0.9693, 0.0013], ["Si", 0.0184, 0.7303, 0.0026], ["Si", 0.216, 0.5191, 0.9991], ["Si", 0.5227, 0.2351, 0.9984], ["Si", 0.7207, 0.0204, 0.9973], ["Si", 0.4739, 0.7606, 0.0001], ["Si", 0.7731, 0.4775, 0.9957], ["O", 0.0862, 0.5989, 0.5835], ["O", 0.7476, 0.344, 0.8753], ["O", 0.5458, 0.7159, 0.5435], ["Sn", 0.3679, 0.3769, 0.9134], ["Sn", 0.4125, 0.8144, 0.5172], ["O", 0.368, 0.8646, 0.98], ["O", 0.2475, 0.4713, 0.87], ["O", 0.2684, 0.091, 0.6494], ["O", 0.0123, 0.4552, 0.8744], ["O", 0.1548, 0.681, 0.8303], ["O", 0.1245, 0.1305, 0.4449], ["Sn", 0.3973, 0.331, 0.5049], ["O", 0.6626, 0.6737, 0.7533], ["O", 0.5087, 0.4428, 0.4745], ["Sn", 0.6829, 0.061, 0.6766], ["Sn", 0.8241, 0.1253, 0.5906], ["Sn", 0.8476, 0.4598, 0.8442], ["O", 0.299, 0.8392, 0.6526], ["Sn", 0.5785, 0.9266, 0.8665], ["O", 0.2685, 0.2828, 0.7012], ["O", 0.8982, 0.5928, 0.804], ["O", 0.4224, 0.1616, 0.4862], ["O", 0.0653, 0.5724, 0.7186], ["O", 0.3271, 0.5414, 0.7098], ["Sn", 0.8772, 0.3894, 0.519], ["O", 0.1213, 0.8184, 0.7445], ["Sn", 0.4102, 0.1759, 0.68], ["O", 0.4796, 0.0489, 0.8172], ["O", 0.9775, 0.0583, 0.7834], ["O", 0.9554, 0.0531, 0.5517], ["Sn", 0.694, 0.7414, 0.6946], ["O", 0.7776, 0.5275, 0.5396], ["O", 0.5145, 0.9387, 0.4758], ["O", 0.5716, 0.1752, 0.7154], ["Sn", 0.1776, 0.4446, 0.5822], ["Sn", 0.8605, 0.8485, 0.9156], ["O", 0.1115, 0.6222, 0.983], ["Sn", 0.9601, 0.9331, 0.7341], ["O", 0.4739, 0.9622, 0.5567], ["O", 0.7706, 0.1632, 0.8025], ["O", 0.6964, 0.0719, 0.8715], ["Sn", 0.689, 0.6507, 0.5709], ["O", 0.4298, 0.7925, 0.8678], ["O", 0.8414, 0.0776, 0.7135], ["Sn", 0.1789, 0.4308, 0.7274], ["O", 0.4466, 0.0112, 0.9012], ["O", 0.7913, 0.2971, 0.5684], ["Sn", 0.4675, 0.6281, 0.7438], ["O", 0.5193, 0.6801, 0.6805], ["O", 0.2624, 0.4609, 0.9555], ["O", 0.6393, 0.1146, 0.4481], ["O", 0.5483, 0.4706, 0.7133], ["O", 0.1619, 0.4677, 0.7878], ["O", 0.2417, 0.7083, 0.9071], ["O", 0.7684, 0.9609, 0.9543], ["Sn", 0.0562, 0.656, 0.7748], ["O", 0.0189, 0.1923, 0.8623], ["O", 0.5364, 0.2533, 0.5501], ["O", 0.2471, 0.2313, 0.9011], ["Sn", 0.2541, 0.8992, 0.7109], ["Sn", 0.8541, 0.9222, 0.5144], ["O", 0.0425, 0.2019, 0.9616], ["Sn", 0.3133, 0.8822, 0.9109], ["O", 0.9721, 0.4793, 0.4768], ["Sn", 0.6173, 0.331, 0.5992], ["O", 0.628, 0.9149, 0.7133], ["O", 0.4322, 0.582, 0.8012], ["O", 0.4713, 0.3267, 0.6435], ["Sn", 0.9007, 0.221, 0.7571], ["O", 0.2167, 0.9972, 0.8711], ["Sn", 0.6196, 0.6218, 0.9113], ["O", 0.9783, 0.9521, 0.4718], ["O", 0.2461, 0.2259, 0.8119], ["O", 0.3891, 0.6565, 0.4754], ["O", 0.1643, 0.2975, 0.619], ["O", 0.0453, 0.3299, 0.5468], ["O", 0.876, 0.3723, 0.9838], ["O", 0.7301, 0.5379, 0.9508], ["Sn", 0.1211, 0.3404, 0.8348], ["O", 0.617, 0.8566, 0.8073], ["O", 0.5033, 0.0495, 0.6435], ["O", 0.7095, 0.5974, 0.8522], ["Sn", 0.506, 0.9474, 0.7634], ["Sn", 0.6278, 0.335, 0.7419], ["Sn", 0.3425, 0.1312, 0.8541], ["Sn", 0.8862, 0.8242, 0.6234], ["O", 0.8661, 0.8238, 0.6883], ["O", 0.7251, 0.0447, 0.5375], ["O", 0.9893, 0.1414, 0.6256], ["O", 0.9258, 0.6855, 0.8937], ["O", 0.6232, 0.6392, 0.4467], ["O", 0.4694, 0.5305, 0.8919], ["O", 0.7475, 0.6992, 0.6314], ["Sn", 0.4489, 0.5136, 0.6569], ["O", 0.9039, 0.7909, 0.7694], ["O", 0.8345, 0.7972, 0.5616], ["O", 0.249, 0.0756, 0.5633], ["O", 0.9647, 0.9936, 0.8976], ["O", 0.3729, 0.036, 0.727], ["O", 0.0412, 0.2866, 0.718], ["Sn", 0.3521, 0.9765, 0.6051], ["O", 0.7093, 0.2051, 0.6354], ["O", 0.3918, 0.8051, 0.7482], ["O", 0.2945, 0.5588, 0.6238], ["O", 0.1463, 0.6251, 0.4496], ["Sn", 0.0991, 0.1648, 0.5728], ["Sn", 0.1164, 0.1846, 0.6719], ["Sn", 0.5543, 0.0854, 0.5187], ["O", 0.3304, 0.4201, 0.5525], ["O", 0.3005, 0.8134, 0.5713], ["Sn", 0.7668, 0.7345, 0.8091], ["O", 0.7968, 0.3409, 0.7264], ["O", 0.0632, 0.8356, 0.6247], ["O", 0.2072, 0.9939, 0.9529], ["Sn", 0.1032, 0.1107, 0.9129], ["O", 0.5179, 0.6942, 0.9577], ["O", 0.7946, 0.2782, 0.4774], ["Sn", 0.0899, 0.6183, 0.8888], ["Sn", 0.1992, 0.7189, 0.6126], ["O", 0.8348, 0.8766, 0.8465], ["O", 0.2515, 0.3316, 0.4675], ["O", 0.2689, 0.8395, 0.477], ["Sn", 0.6361, 0.2325, 0.8452], ["O", 0.972, 0.8147, 0.9644], ["O", 0.5772, 0.3422, 0.7994], ["O", 0.5906, 0.5115, 0.6081], ["O", 0.1022, 0.0178, 0.7027], ["O", 0.4755, 0.3119, 0.9582], ["Sn", 0.8857, 0.0594, 0.8422], ["O", 0.6752, 0.7979, 0.9009], ["O", 0.9492, 0.3442, 0.803], ["Sn", 0.3461, 0.6273, 0.8523], ["O", 0.4684, 0.2606, 0.8714], ["O", 0.7642, 0.8122, 0.4761], ["O", 0.7776, 0.9769, 0.6267], ["O", 0.6209, 0.1281, 0.9845]]}, "definitions": "The barrier for holes is the channel's valence edge less the insulator's, and that for electrons is the insulator's conduction edge less the channel's. By our own rule, the glass's valence edge passes over one filled level for every 20 anions, which in oxides usually puts it 0.2 to 0.7 eV under the highest, and with nitrogen can put it further. Its conduction edge passes over up to as many empty levels that are spread over fewer than ten atoms.", "notes_on_the_results": {"why_null": "Most of this design's stacks have no gap, so charge can cross their interfaces and pin the line-up. The mean barriers are left null, as are those of each stack with no gap."}, "run_times": ["r²SCAN and HSE06 on the channel's crystal in our DFT code (8 atoms): 26 s on 16 vCPUs (Intel Xeon).", "melt, quench and vibrations of the glass with PET-MAD, 6 runs (111 atoms): 838 to 2,584 s each on 4 vCPUs (AMD EPYC, Intel Xeon).", "r²SCAN relaxation of the glass in our DFT code, 6 runs (111 atoms): 96 to 337 s each on 16 vCPUs (AMD EPYC).", "levels of the glass in our DFT code, once with HSE06 and twice with dielectric-dependent PBE0, 6 runs (111 atoms): 281 to 1,157 s each on 16 vCPUs (AMD EPYC, Intel Xeon).", "melt and quench of the insulator on the channel with PET-MAD, 10 runs (224 atoms): 994 to 1,898 s each on 16 vCPUs (AMD EPYC, Intel Xeon).", "r²SCAN relaxation of the stack in our DFT code, 10 runs (224 atoms): 106 to 267 s each on 16 vCPUs (AMD EPYC, Intel Xeon)."]}